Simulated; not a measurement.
{"formula": "CaMn2C2", "space_group": "I4/mmm", "property": "optical response and colour of a metal", "method": {"name": "r²SCAN", "program": "dft", "known_error": "In our tests on 21 metals, its reflectance near 633 nm missed the measured one by 4 percentage points in the median, but by 19 to 28 in copper, TiN and AuAl₂, and in an earlier test by 38 in VN."}, "notes": ["The spectrum is that of independent particles, without local fields or spin–orbit coupling. The free electrons' damping isn't calculated, but taken as 0.1 eV. The transitions between bands are smeared by 0.1 eV, and their lifetimes, which would smooth peaks and dips, are left out.", "A reflectance is a flat surface's at normal incidence, and the colour is that of its mirror reflection in daylight. They and ε are means over polarisations. The film is free-standing and has that mean ε, and the sunlight is AM1.5G. The sphere is far smaller than the wavelength, and a value for a range is a mean over photon energy. The dip is the lowest clear local minimum from 390 to 750 nm, and its place is only rough.", "These are the figures of the magnetic order that is given, and can change much with that order. The plasma energy and colour can be far off if the moments are false.", "The lowest plasmon is taken as the first energy at which ε₁ rises through zero with an ε₂ under 2, or under 5 if that zero is sharp. The strongest peak of energy loss can lie far higher.", "The remaining notes are on the crystal's structure and ground state.", "r²SCAN can give a metal moments that are too large, or that the real one lacks, and can choose the wrong order."], "caution": "The crystal's structure or ground state is in some doubt; see the notes after the results.", "structure": {"cell": {"a": 3.437, "c": 10.532}, "sites": [["Ca", "2a", 0, 0, 0], ["Mn", "4d", 0, 0.5, 0.25], ["C", "4e", 0, 0, 0.3434]], "relaxed_in": "r²SCAN", "starting_structure": "a calculated one from the Open Quantum Materials Database"}, "values": {"unscreened_plasma_energy_of_free_electrons_eV": 3.51, "least_unscreened_plasma_energy_over_polarisations_eV": 1.24, "polarisation_of_plasmon_and_onset": "across c", "lowest_plasmon_eV": 7.79, "interband_onset_eV": null, "reflectance_percent": {"450 nm": 30, "550 nm": 40, "633 nm": 44, "650 nm": 44}, "permittivity_at_633_nm": {"ε1": 1.8, "ε2": 12}, "dip_in_reflectance": {"wavelength_nm": 410, "reflectance_percent": 27}, "interband_ε2": {"0.5 eV": 23, "0.75 eV": 19, "1 eV": 13, "1.25 eV": 16, "1.5 eV": 13, "2 eV": 12, "3 eV": 6.4, "5 eV": 8.8}, "colour_CIELAB": {"L*": 69, "a*": 3, "b*": 13, "C*": 14}, "sunlight_absorbed_by_an_opaque_piece_percent": 56, "daylight_through_a_10_nm_film_percent": 43, "width_of_hyperbolic_range_eV": 0.0, "absorption_of_a_small_sphere_in_water_um2_per_um3": {"400 to 700 nm": 19, "700 to 1350 nm": 8.7}, "mean_interband_ε2_from_800_to_2500_nm": 17}, "ground_state": {"method": "r²SCAN", "program": "dft", "energy_above_hull_meV_per_atom": 90, "magnetic_order": "antiferromagnetic"}, "notes_on_the_results": {"notes": ["The free electrons' plasma energy is 3.51 eV (4.2 across c and 1.2 along c). The plasmon is given for light polarised across c, where the crystal conducts best. That polarisation's ε₁ first rises through zero at 1.07 eV, but with an ε₂ of 12 that is too damped to count as a plasmon. The lowest zero that is sharp, or has little loss, is the plasmon at 7.79 eV. By axis, the lowest plasmons are: 7.79 eV (a zero at 1.07 eV is too damped) across c and none under 8 eV (a zero at 0.16 eV is too damped) along c.", "Up to 8 eV, the mean ε₂ of the transitions between bands has a local peak of 11 at 4.8 eV. For light polarised across c, the ε₂ of the transitions between bands is already over 1 at 0.3 eV, the lowest energy that is looked at, so no onset is given. A clear window, in which it stays under 1 just above the plasmon, is looked for only where the plasmon lies under 5 eV.", "At 633 nm, depending on the polarisation, it reflects 46% across c and 39% along c, a contrast of 8 points by the unrounded values.", "Between 0.5 and 5 eV, a small sphere of it in water absorbs with its most prominent peak at 2.35 eV, where its cross-section for each volume is 26 μm² per μm³ and ε is −0.72 + 4.6i for the polarisation that absorbs most. By 5 eV that cross-section has risen further, to 38. The sphere's plasmon needs ε₁ near −3.5 and a small ε₂.", "From 4.80 eV to 6.98 eV, ε₁ is negative for one polarisation and positive for another, and that is the widest of several such stretches. But to count as hyperbolic it has to be larger in size than ε₂ in both, and no such range is 0.05 eV wide. Within that stretch it comes nearest at 5.32 eV, where ε is −2.9 + 7.4i across c and 7.4 + 6.3i along c.", "The remaining notes are on the crystal's structure and ground state.", "Another structure of this formula, one from Alexandria in space group Fddd, lies 19 meV per atom below the crystal."]}, "run_times": {"this_property": ["r²SCAN single point with independent-particle optics (10 atoms, 784 k-points, 196-point k-mesh for the optics, 123 bands, k·p interpolation between the k-points, spin-polarised): 42 s on 16 vCPUs (Intel Xeon)."]}}